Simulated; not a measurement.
{"formula": "NaVS2", "space_group": "R3m", "property": "surface energy and work function", "of": {"face": "(1 0 -1 1)", "terminations": ["S, with V at 1.24 Å beneath it as cut", "S, with Na at 0.71 Å and V at 1.24 Å beneath it as cut"]}, "method": {"name": "r²SCAN on a slab", "program": "dft", "known_error": "In our r²SCAN tests on four faces of Fe and Ni, work functions were 0.25 to 1.0 eV too low, and Fe's mean surface energy matched measurement; other magnets' are untested."}, "notes": ["The slab was started in the crystal's magnetic order, and no other was tried at the face.", "The surface stress is rough: in our test on one face of a metal, it went from 0.8 to 1.9 N/m with the mesh and the thickness.", "The moments are sizes, for each element's outermost atoms, however deep those lie. Each is within a sphere whose radius is about 0.4 of its atom's shortest bond, so a change in that bond at the face changes the value by that alone.", "The cut breaks 12.6 Na–S (2.84 to 2.88 Å) and 8.4 V–S (2.50 Å) bonds per nm², for the two new faces together.", "The slab's two sides differ, so its energy and stress are their means, and any pair of numbers is in the order of the terminations.", "The slab is bare and stoichiometric. A learned potential (PET-OMat) chose its cut and starting positions, from which r²SCAN relaxed it, with its middle held. A reconstruction may have been missed, and no other thickness was tried.", "The remaining notes are on the crystal's structure and ground state.", "A real form can lie above another if it is made at high pressure or temperature. DFT can also misrank two forms, as r²SCAN puts rutile above anatase, and hcp Co above bcc.", "r²SCAN can choose the wrong magnetic order, or give one to a crystal that really has none."], "caution": "The crystal's structure or ground state is in some doubt; see the notes after the results.", "values": {"mean_surface_energy_J_per_m2": 0.67, "work_function_eV": [5.16, 4.29], "mean_tensile_surface_stress_averaged_over_directions_N_per_m": 0.8, "outer_atoms_move_out_from_slab_middle_A": [{"S": -0.07}, {"S": -0.07}], "moment_within_spheres_of_topmost_atoms_μB": [{"V": 1.37}, {"V": 1.56}], "their_moment_within_spheres_in_the_crystal_μB": [{"V": 1.71}, {"V": 1.71}]}, "structure": {"cell": {"a": 3.543, "c": 20.115}, "sites": [["Na", "3a", 0, 0, 0], ["V", "3a", 0, 0, 0.1681], ["S", "3a", 0, 0, 0.5693], ["S", "3a", 0, 0, 0.7665]], "relaxed_in": "r²SCAN", "starting_structure": "a calculated one from the Materials Project", "slab": {"atoms": 16, "thickness_A": 12.3, "surface_cell": {"a": 3.51, "b": 7.01, "gamma": 75.5}}}, "ground_state": {"method": "r²SCAN", "program": "dft", "energy_above_hull_meV_per_atom": 20, "magnetic_order": "antiferromagnetic", "kind_of_order_is_decided_in_this_method": false}, "notes_on_the_results": {"notes": ["Another cut of this face gives 0.57 J/m², as the mean of its two sides.", "The remaining notes are on the crystal's structure and ground state.", "The crystal lies 20 meV per atom above another structure of this formula, one from the Materials Project in space group R-3m.", "The magnetic order is undecided, since the lowest states are too close to rank with confidence.", "In its magnetic order, a distortion strains the crystal by up to 1.0% and shifts atoms by up to 0.03 Å, which is averaged out in the structure that is given.", "Calculated moments can open a gap as narrow as this crystal's in one that is really a metal, as r²SCAN's do in TaSe₂, though a real gap may also be wider."]}, "run_times": {"this_property": ["The learned potential PET-OMat, first guess at the structure, which DFT may not use (16 atoms): 10 s on 4 vCPUs (AMD EPYC).", "The learned potential PET-OMat, screening and relaxations of candidate slabs, 4 runs: from 36 s (at most 96 atoms, 1 face) to 2.5 min (at most 96 atoms, 10 faces) on 16 vCPUs (Intel Xeon), summing to 5.9 min.", "r²SCAN relaxation in a fixed cell, 4 runs (spin-polarised, cell with vacuum, 5 steps): from 54 s (16 atoms, 66 k-points) to 4.2 min (48 atoms, 33 k-points) on 16 vCPUs, summing to 8.0 min.", "r²SCAN single point, 7 runs (spin-polarised): from 47 s (16 atoms, 128 k-points, cell with vacuum) to 3.4 min (16 atoms, 896 k-points) on 16 vCPUs, summing to 13 min.", "r²SCAN single point with band energies (32 atoms, 80 k-points, bands at 23 k-points, spin-polarised, cell with vacuum): 2.0 min on 16 vCPUs (AMD EPYC).", "Together these used 7.7 vCPU-hours.", "These runs were for 4 cuts of its faces together."]}}